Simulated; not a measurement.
{"formula": "NdAl2Ge2", "space_group": "P-3m1", "property": "optical response and colour of a metal", "method": {"name": "r²SCAN", "program": "our DFT code", "known_error": "In our tests on 21 metals, its reflectance near 633 nm missed the measured one by 4 percentage points in the median, but by 19 to 28 in copper, TiN and AuAl₂, and in an earlier test by 38 in VN."}, "notes": ["The spectrum is that of independent particles, without local fields or spin–orbit coupling. The free electrons' damping isn't calculated, but taken as 0.1 eV. The transitions between bands are smeared by 0.1 eV, and their lifetimes, which would smooth peaks and dips, are left out.", "A reflectance is a flat surface's at normal incidence, and the colour is that of its mirror reflection in daylight. They and ε are means over polarisations. The film is free-standing and has that mean ε, and the sunlight is AM1.5G. The sphere is far smaller than the wavelength, and a value for a range is a mean over photon energy. The dip is the lowest clear local minimum from 390 to 750 nm, and its place is only rough.", "The 4f electrons of Nd are held in the core, so every transition from or to them is missing.", "The lowest plasmon is taken as the first energy at which ε₁ rises through zero with an ε₂ under 2, or under 5 if that zero is sharp. The strongest peak of energy loss can lie far higher. Over 8 eV ε₁ often grazes zero, so the plasmon can be many eV wide, and another zero could have counted. Its energy hasn't been tested against measurement.", "The remaining notes are on the crystal's structure and ground state.", "Nd is calculated as trivalent, with its 4f electrons held in the core, so their moment and levels are left out. Its PAW file is pslibrary's, regenerated with an added f projector that was set by agreement with VASP."], "values": {"unscreened_plasma_energy_of_free_electrons_eV": 4.57, "least_unscreened_plasma_energy_over_polarisations_eV": 1.97, "polarisation_of_plasmon_and_onset": "across c", "lowest_plasmon_eV": 14.91, "interband_onset_eV": 0.45, "reflectance_percent": {"450 nm": 48, "550 nm": 45, "633 nm": 42, "650 nm": 41}, "permittivity_at_633_nm": {"ε1": 8.7, "ε2": 13}, "dip_in_reflectance": {"wavelength_nm": 650, "reflectance_percent": 41}, "interband_ε2": {"0.5 eV": 2.0, "0.75 eV": 13, "1 eV": 27, "1.25 eV": 16, "1.5 eV": 14, "2 eV": 13, "3 eV": 18, "5 eV": 14}, "colour_CIELAB": {"L*": 73, "a*": -1, "b*": -4, "C*": 4}, "sunlight_absorbed_by_an_opaque_piece_percent": 49, "daylight_through_a_10_nm_film_percent": 27, "width_of_hyperbolic_range_eV": 0.42, "absorption_of_a_small_sphere_in_water_um2_per_um3": {"400 to 700 nm": 11, "700 to 1350 nm": 7.5}, "mean_interband_ε2_from_800_to_2500_nm": 15}, "structure": {"cell": {"a": 4.267, "c": 6.892}, "sites": [["Nd", "1a", 0, 0, 0], ["Al", "2d", "1/3", "2/3", 0.3605], ["Ge", "2d", "1/3", "2/3", 0.7314]], "relaxed_in": "r²SCAN", "starting_structure": "a measured one from the Crystallography Open Database"}, "ground_state": {"method": "r²SCAN", "program": "our DFT code", "energy_above_hull_meV_per_atom": 0, "magnetic_order_without_4f_moments": "none"}, "notes_on_the_results": {"notes": ["The free electrons' plasma energy is 4.57 eV (5.4 across c and 2.0 along c). The plasmon is given for light polarised across c, where the crystal conducts best. That polarisation's ε₁ first rises through zero at 1.33 eV, but with an ε₂ of 10 that is too damped to count as a plasmon. The lowest zero that is sharp, or has little loss, is the plasmon at 14.91 eV.", "Up to 8 eV, the mean ε₂ of the transitions between bands has local peaks of 27 at 1.0 eV, 19 at 2.8 eV and 19 at 4.0 eV. For light polarised across c, the ε₂ of the transitions between bands first reaches 1 at 0.45 eV. A clear window, in which it stays under 1 just above the plasmon, is looked for only where the plasmon lies under 5 eV.", "At 633 nm, depending on the polarisation, it reflects 41% across c and 43% along c, a contrast of 2 points.", "Between 0.5 and 5 eV, a small sphere of it in water absorbs with its most prominent peak at 1.30 eV, where its cross-section for each volume is 10 μm² per μm³ and ε is −1.3 + 11i for the polarisation that absorbs most. By 5 eV that cross-section has risen further, to 38. The sphere's plasmon needs ε₁ near −3.5 and a small ε₂.", "From 0.37 eV to 0.79 eV the crystal is hyperbolic: ε₁ is negative for one polarisation and positive for another, and in both larger in size than ε₂. The loss matters least at 0.45 eV, where ε is −111 + 32i across c and 18 + 4.3i along c. Its lower end is set by the positive ε₁, and just beyond it ε is 6.4 + 7.7i along c. Its upper end is set by the negative ε₁, and just beyond it ε is −19 + 19i across c."]}, "run_times": {"this_property": ["Our DFT code, r²SCAN single point with independent-particle optics (5 atoms, 700 k-points, 37 empty bands): 9.1 min on 4 vCPUs (AMD EPYC)."]}}